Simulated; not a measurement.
{"formula": "SrBiO3", "space_group": "C2/m", "property": "electronic permittivity and Born charges", "method": {"name": "HSE06 perturbation theory, with the ions held, on the structure from r²SCAN", "program": "dft", "known_error": "In our tests of HSE06 on 19 crystals without moments, the electronic permittivity was typically 2% from the measured one, and at worst 35% too low."}, "notes": ["The indices and the reflectance, at normal incidence, hold well below the gap and above the vibrations, and the polarisability is by Clausius and Mossotti's relation. A single permittivity is a mean over directions, and the single index and the reflectance follow from the mean electronic permittivity. The principal indices are listed lowest first, and the birefringence is their spread.", "Tensors have x along a and y in the plane of a and b, and a Born tensor is that of the atom at its site's listed position, with a row for each direction of the field. An element's sites are numbered in the structure's order.", "The structure's stability wasn't tested in HSE06.", "The values leave out spin–orbit coupling."], "caution": "Some of these results are doubtful; see the notes after them.", "values": {"electronic_permittivity": 6.09, "refractive_index": 2.47, "principal_refractive_indices": [2.436, 2.437, 2.529], "birefringence": 0.093, "reflectance_below_the_gap": 0.179, "electronic_polarisability_Å3_per_formula_unit": 11.7, "electronic_permittivity_tensor": [[5.94, 0, 0.06], [0, 5.94, 0], [0.06, 0, 6.39]], "born_charges_e": [{"site": "Sr", "mean": 2.51, "tensor": [[2.43, 0, -0.05], [0, 2.51, 0], [-0.16, 0, 2.59]]}, {"site": "Bi1", "mean": 5.03, "tensor": [[4.84, 0, -0.56], [0, 4.8, 0], [0.71, 0, 5.45]]}, {"site": "Bi2", "mean": 5.71, "tensor": [[5.78, 0, 1.18], [0, 5.83, 0], [-1.19, 0, 5.52]]}, {"site": "O1", "mean": -2.67, "tensor": [[-3.18, 0, -1.21], [0, -1.65, 0], [-1.19, 0, -3.19]]}, {"site": "O2", "mean": -2.6, "tensor": [[-2.28, 0.85, 0.47], [0.81, -3.09, -1.01], [0.79, -0.89, -2.44]]}]}, "structure": {"cell": {"a": 10.366, "b": 6.044, "c": 6.062, "beta": 124.71}, "sites": [["Sr", "4i", 0.2475, 0, 0.7265], ["Bi", "2a", 0, 0, 0], ["Bi", "2d", 0, 0.5, 0.5], ["O", "4i", 0.264, 0, 0.1539], ["O", "8j", 0.0637, 0.2569, 0.3272]], "relaxed_in": "r²SCAN", "starting_structure": "a calculated one from the Alexandria database"}, "ground_state": {"method": "r²SCAN", "program": "dft", "energy_above_hull_meV_per_atom": 19, "magnetic_order": "none"}, "notes_on_the_results": {"notes": ["Where the gap without exact exchange is narrow or closed, as it is here, HSE06's electronic permittivity can be far off. In our test on PbS, as HSE06 relaxed it, it was 24% too low.", "The remaining notes are on the crystal's structure and ground state.", "The crystal lies 19 meV per atom above another structure of this formula, a measured one (COD 1008815) in space group P2_1/c.", "At its size, the gap in r²SCAN is typically 20 to 40% too narrow, by our tests, and can be under half the real one."]}, "run_times": {"this_property": ["HSE06 single point (10 atoms, 48 k-points): 14 s on 16 vCPUs (AMD EPYC).", "HSE06 DFPT permittivity and Born charges with their ground state (10 atoms, 48 k-points, 192-point k-mesh for the field's response in a reduced basis, 1,200-point k-mesh for the sum of the electric susceptibility, 2×2×2 k-mesh for the exact exchange in that response): 18 min on 16 vCPUs (AMD EPYC).", "Together these used 4.8 vCPU-hours."]}}